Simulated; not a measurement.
{"formula": "SrEuBr4", "space_group": "P2/m", "property": "magnetic ground state among collinear orders", "method": {"name": "r²SCAN+rVV10", "program": "dft", "known_error": "On compounds whose moments are Eu's in our tests, it told rightly whether a magnet has a net moment or is an antiferromagnet in 40 of 65, gave a net moment to 25 of the 51 antiferromagnets, and gave moments to all 6 that have no magnetic order. Its competing phases and elements may have used any of our builds. Put on one zero, their energies agreed within 0.13 meV per atom in nine of ten, but about one magnetic run in fifty ended in another state."}, "notes": ["The moments are spins alone, and a site's is that within a sphere whose radius is about 0.4 of its atom's shortest bond.", "r²SCAN can make the volume of a compound of divalent Eu 5% too small.", "r²SCAN puts europium's filled 4f states too high, so the real gap may be much wider than r²SCAN's."], "caution": "Some of these results are doubtful; see the notes after them.", "structure": {"cell": {"a": 6.329, "b": 4.603, "c": 7.979, "beta": 114.86}, "sites": [["Sr", "1a", 0, 0, 0], ["Eu", "1f", 0, 0.5, 0.5], ["Br", "2m", 0.2597, 0, 0.751], ["Br", "2n", 0.2592, 0.5, 0.2554]], "relaxed_in": "r²SCAN+rVV10", "starting_structure": "a calculated one from the Alexandria database"}, "values": {"magnetic_order": "ferromagnetic", "kind_of_order_is_decided_in_this_method": false, "net_moment_μB_per_formula_unit": 7.0, "magnetisation_T": 0.39, "site_moments_μB": {"Eu": 6.9}, "list_of_orders": [{"order": "parallel spins", "energy_meV_per_magnetic_atom": 0}, {"order": "spins opposed in none of the Eu–Eu pairs at 4.60 Å, none at 6.33 Å and all at 7.83 Å", "energy_meV_per_magnetic_atom": 0.1}, {"order": "spins opposed in none of the Eu–Eu pairs at 4.60 Å, all at 6.33 Å and all at 7.83 Å", "energy_meV_per_magnetic_atom": 0.3}, {"order": "spins opposed in none of the Eu–Eu pairs at 4.60 Å, all at 6.33 Å and none at 7.83 Å", "energy_meV_per_magnetic_atom": 0.3}, {"order": "spins opposed in all of the Eu–Eu pairs at 4.60 Å, none at 6.33 Å and all at 7.83 Å", "energy_meV_per_magnetic_atom": 1.5}]}, "ground_state": {"method": "r²SCAN+rVV10", "program": "dft", "energy_above_hull_meV_per_atom": 57}, "notes_on_the_results": {"notes": ["By their coarse meshes of k-points, the list's energies can be several meV off.", "The magnetic order is undecided, since the lowest states are too close to rank with confidence. One of them has opposed spins and no net moment, and the values are for another.", "This is the lowest state found from 13 collinear starts. The list's distances and energies, per Eu, are from rougher runs with fewer k-points, on the structure relaxed from parallel spins. With the full k-points, and relaxed only where that promised a gain, the best other state lies 0.1 meV per Eu higher. The gap depends on the order: in r²SCAN+rVV10 and on the same k-points, another state, with opposed spins and no net moment, has a gap that is 0.11 eV wider. In the rougher runs, an opposed order at +1.5 meV per Eu has a gap in r²SCAN+rVV10 that is 0.19 eV wider than parallel spins'. The list leaves out further states, from +1.5 up."]}}